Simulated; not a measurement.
{"formula": "AuCrSnS3", "space_group": "Cmcm", "property": "magnetic ordering temperature, exchange couplings and magnons", "method": {"name": "r²SCAN fit to collinear orders' energies, with a classical Monte Carlo", "program": "The DFT code and UppASD 6.0.2", "known_error": "On insulators in our tests, it came within a quarter of the measured ordering temperature for 8 of 17, and was mostly too high."}, "notes": ["The couplings are from the energies of collinear orders, with the relaxed crystal held. 12 runs were made, in cells of up to 24 atoms. The k-meshes have 32 to 80 points.", "The magnons are from linear spin-wave theory without anisotropy.", "The Curie–Weiss temperature is much rougher than an ordering temperature, and can have the wrong sign where couplings compete.", "A coupling's neighbours are the number of such pairs that an atom of its first site has, on average.", "With the same couplings, quantum spins S would have mean-field and Curie–Weiss temperatures (S + 1)/S times as large as these classical ones.", "For Cr, Mn, Fe and Ni, r²SCAN's couplings are about 1.2 to 2.2 times too strong (judging by Alaei et al., arXiv:2504.15764). Classical spins order too low, which partly hides that in the temperature.", "The values leave out spin–orbit coupling.", "The remaining notes are on the crystal's structure and ground state.", "r²SCAN can choose the wrong magnetic order, or give one to a crystal that really has none."], "caution": "Some of these results are doubtful; see the notes after them.", "structure": {"cell": {"a": 3.634, "b": 14.155, "c": 9.679}, "sites": [["Au", "4c", 0, 0.3336, 0.25], ["Cr", "4a", 0, 0, 0], ["Sn", "4c", 0, 0.6766, 0.25], ["S", "4c", 0, 0.043, 0.25], ["S", "8f", 0, 0.3865, 0.02]], "relaxed_in": "r²SCAN", "starting_structure": "a calculated one from the Open Quantum Materials Database"}, "values": {"neel_temperature_K": 76, "mean_field_temperature_K": 159, "curie_weiss_temperature_K": 109, "model_keeps_the_order": true, "magnon_bandwidth_meV": 51, "slowest_magnon_speed_km_per_s": 2.2, "mean_spins_with_what_they_induce_μB": {"Cr": 3.0}, "chief_couplings": [{"pair": "Cr–Cr", "distance_Å": 3.63, "neighbours": 2, "spins": "parallel", "J_meV": 17.4}, {"pair": "Cr–Cr", "distance_Å": 4.84, "neighbours": 2, "spins": "opposed", "J_meV": -1.5}, {"pair": "Cr–Cr", "distance_Å": 7.31, "neighbours": 4, "spins": "opposed", "J_meV": -0.9}]}, "ground_state": {"method": "r²SCAN", "program": "dft", "energy_above_hull_meV_per_atom": 78, "magnetic_order": "antiferromagnetic"}, "notes_on_the_results": {"notes": ["They are fitted to E = −Σ J e·e over pairs of unit vectors, so a positive J favours parallel spins. There are 4 couplings, out to 7.3 Å, which take in those of longer bonds. Of the couplings, 1 is too small to tell from none, and taken as none. The fit has no separate term for one bond within that reach, at 7.27 Å, so its coupling is either missing or taken in by others. The model lacks a coupling between spins two steps apart along a row of neighbours, at 7.3 Å, which no order in a merely doubled cell can show. The fit misses the energies by 0.66 meV per spin, where those energies span 39 meV per spin. So large a misfit could hide weak couplings that matter, so the results are rough.", "All of one atom's couplings add up to: Cr +41.2 meV. In such a sum each counts as positive where it favours this order. In the model, parallel spins lie 6.5 meV per spin above this order, with the structure held.", "In the model this order is stable against every small turn, so no spiral, canting or other order lies lower. But the coupling that the model lacks, two steps along a row, can turn such an order into a spiral, and usually lowers the ordering temperature. So a spiral isn't ruled out for the crystal.", "The remaining notes are on the crystal's structure and ground state.", "Without a U, the gap in r²SCAN of a compound with moments on an open d shell can be several times too narrow."]}, "run_times": {"this_property": ["r²SCAN single point, 5 runs (spin-polarised): from 24 s (12 atoms, 80 k-points) to 49 s (24 atoms, 32 k-points) on 4 vCPUs (AMD EPYC), summing to 3.2 min.", "r²SCAN single point, 7 runs (24 atoms, spin-polarised): from 12 s (45 k-points) to 24 s (40 k-points) on 16 vCPUs (AMD EPYC), summing to 2.1 min.", "UppASD, classical Heisenberg Monte Carlo temperature scan with the model's ground state and spin waves (4 spins and 16 couplings per cell, supercells of some thousands of spins): 15 s on 16 vCPUs (Intel Xeon).", "Together these used 50 vCPU-minutes."]}}